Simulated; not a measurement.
{"formula": "AgCuIn2Se4", "space_group": "I-42m", "property": "lattice thermal conductivity", "of": {"temperature_K": 300}, "method": {"name": "the phonons' Boltzmann equation with three-phonon, four-phonon and isotope scattering but none by electrons, and wave-like tunnelling between branches, on forces from r²SCAN+rVV10", "program": "The DFT code, phono3py 4.13 and FourPhonon 1.3, with our own scripts for the force constants", "known_error": "In our test of r²SCAN near 300 K on 44 crystals that are bonded in three dimensions, it lay typically 13% above single crystals' measured values and 50% above polycrystals', and one in ten was off by a factor of 2. None of those was a metal or a magnet, or held hydrogen."}, "notes": ["Ag and Cu are ordered here on sites with like surroundings, over which a real sample may mix them at random. The conductivity is the ordered model's. Scattering by disorder is left out, so the disordered alloy's may be several times lower, above all where it mixes unlike masses.", "The conductivity is a mean over directions, for the perfect lattice as it is at 0 K, whether or not that survives to this temperature.", "The force constants were fitted to the forces in 140 randomly displaced supercells, without the long-range forces of Born charges, which need a gap.", "The strongest bonds set the cubic forces' share, which says little of a loosely held atom.", "The carriers' medians are weighted by the heat that each mode carries, and that of the free path needn't be the product of the other two. These medians follow whichever modes still carry the heat, so more scattering can raise them.", "Branches are counted from the lowest at each wavevector.", "The phonons' mesh has 1,210 wavevectors, and a listed mode's share of the heat is that of all its equivalent wavevectors together. The modes nearest Γ also stand for the longer waves that the mesh misses, so their shares, and those of the lowest frequencies, depend on the mesh. The four-phonon rates are sampled at random, so the lifetime and share of a mode that is scattered mostly that way can be far off.", "Tunnelling between branches is in the conductivity, and is left out of the shares of the heat and of the medians.", "The grains' walls are taken to scatter every phonon. The values by axis within one grain have the bulk crystal's tunnelling.", "The heat capacity and the diffusivity too are the vibrations' alone.", "The supercells' electrons are smeared by 0.2 eV, which weakens any anomaly that comes from the Fermi surface.", "Wavevectors q are in the reciprocal axes of the conventional cell.", "The remaining notes are on the crystal's structure and ground state.", "r²SCAN+rVV10 puts Cu's and Ag's filled d levels too high, so such a compound's gap is typically 0.6 to 1.1 eV too narrow, and can close."], "values": {"conductivity_W_per_m_K": 1.9, "conductivity_by_axis_W_per_m_K": {"a": 2.0, "b": 2.0, "c": 1.6}, "isotopically_pure_conductivity_W_per_m_K": 1.9, "conductivity_in_100_nm_grains_W_per_m_K": 1.2, "conductivity_by_axis_within_one_100_nm_grain_W_per_m_K": {"a": 1.4, "b": 1.4, "c": 0.93}, "frequency_below_which_heat_is_carried_in_100_nm_grains_cm-1": {"50%": 43, "90%": 94}, "percent_of_heat_by_the_lowest_three_branches_in_100_nm_grains": 45, "lattice_thermal_diffusivity_mm2_per_s": 1.2, "isochoric_heat_capacity_MJ_per_m3_K": 1.54, "heat_carriers": {"median_free_path_nm": 35, "median_speed_km_per_s": 1.6, "median_lifetime_ps": 20, "percent_of_heat_capacity_that_carries_half_the_heat": 0.78}, "frequency_below_which_heat_is_carried_cm-1": {"50%": 28, "90%": 82}, "percent_of_heat_by_frequency_cm-1": {"0 to 20": 40, "20 to 40": 22, "40 to 60": 19, "60 to 80": 7, "80 to 100": 5, "100 to 120": 3, "over 120": 3}, "percent_of_heat_by_branch": {"1": 25, "2": 23, "3": 14, "4": 5, "5": 6, "6": 6, "7 to 24": 21}, "modes_that_carry_the_most_heat": [{"branch": 3, "at": "q = (1/11, 0, 0)", "equivalent_wavevectors": 4, "frequency_cm-1": 18, "speed_km_per_s": 3.6, "lifetime_ps": 63, "percent_of_heat": 5.3}, {"branch": 1, "at": "q = (1/11, 0, 0)", "equivalent_wavevectors": 4, "frequency_cm-1": 10, "speed_km_per_s": 1.9, "lifetime_ps": 160, "percent_of_heat": 3.9}, {"branch": 1, "at": "q = (1/11, 0, 1/5)", "equivalent_wavevectors": 8, "frequency_cm-1": 10, "speed_km_per_s": 1.3, "lifetime_ps": 160, "percent_of_heat": 3.3}, {"branch": 2, "at": "q = (1/11, 0, 0)", "equivalent_wavevectors": 4, "frequency_cm-1": 10, "speed_km_per_s": 1.9, "lifetime_ps": 110, "percent_of_heat": 2.7}, {"branch": 2, "at": "q = (1/11, 0, 1/5)", "equivalent_wavevectors": 8, "frequency_cm-1": 15, "speed_km_per_s": 1.9, "lifetime_ps": 63, "percent_of_heat": 2.6}, {"branch": 3, "at": "q = (1/11, 0, 1/5)", "equivalent_wavevectors": 8, "frequency_cm-1": 29, "speed_km_per_s": 3.4, "lifetime_ps": 18, "percent_of_heat": 2.6}, {"branch": 1, "at": "q = (1/11, 1/11, 1/5)", "equivalent_wavevectors": 8, "frequency_cm-1": 14, "speed_km_per_s": 1.4, "lifetime_ps": 100, "percent_of_heat": 2.2}, {"branch": 2, "at": "q = (1/11, 1/11, 1/5)", "equivalent_wavevectors": 8, "frequency_cm-1": 14, "speed_km_per_s": 1.5, "lifetime_ps": 90, "percent_of_heat": 2.2}], "heat_capacity_weighted_anharmonic_linewidth_percent_of_frequency": 3.5, "cubic_forces_at_classical_thermal_displacements_percent_of_harmonic": 24, "four_phonon_percent_of_heat_carrying_phonons_scattering": 36, "tunnelling_percent_of_conductivity": 6}, "structure": {"cell": {"a": 5.921, "c": 11.774}, "sites": [["Ag", "2a", 0, 0, 0], ["Cu", "2b", 0, 0, 0.5], ["In", "4d", 0, 0.5, 0.25], ["Se", "8i", 0.2338, 0.2338, 0.3825]], "relaxed_in": "r²SCAN+rVV10", "starting_structure": "a calculated one from the Alexandria database"}, "ground_state": {"method": "r²SCAN+rVV10", "program": "dft", "energy_above_hull_meV_per_atom": 6, "magnetic_order": "none"}, "notes_on_the_results": {"notes": ["In r²SCAN+rVV10 the crystal has no gap, or one of under 0.1 eV. Heat that electrons carry, which is most of a good metal's, is left out, and so is their scattering of phonons. In our test, InAs, InSb and black phosphorus, whose calculated gaps are under 0.1 eV, came within 13% of their measured conductivities. Cu, TiC and θ-TaN came within 15% of the lattice's part in published calculations that have that scattering, but W was 4 times as high. Al was about 2 to 3.5 times as high as published even without it. TiN, HfN, TaC and NbC, which were checked for their high values, were 4 to 9 times as high as published lattice parts.", "The conductivity would be 65% higher without four-phonon scattering, and 1% lower in the relaxation-time approximation.", "Our own correction for the longest sound waves, which phono3py's mesh samples poorly, gives 13% of the conductivity.", "Tunnelling isn't calculated again for the mean values without four-phonon scattering, with one isotope of each element and in grains, but is held at 0.11 W/(m K).", "By the fitted force constants, the lowest optical mode at Γ is 37 cm⁻¹, moving the atoms mostly perpendicular to c, with 35% of its kinetic energy on Ag, 30% on Se and 29% on In; and the lowest mode of the waves that double the cell, at the zone-boundary point q = (0, 0, 1), is 27 cm⁻¹, with 60% of its kinetic energy on Ag, 24% on Se and 16% on Cu. Under 40 cm⁻¹ the fit can be off by tens of cm⁻¹, and can hide a weak instability.", "A separate calculation of its harmonic spectrum, by frozen waves, found no imaginary mode at its own wavevectors."]}, "run_times": {"this_property": ["Drawing of randomly displaced supercells: 2 s on 4 vCPUs (AMD EPYC).", "r²SCAN+rVV10 single point, 144 runs: from 18 s (24 atoms, 32 k-points) to 1.7 min (40 atoms, 30 k-points) on 16 vCPUs, summing to 87 min.", "phono3py and FourPhonon, phonon Boltzmann transport with three-phonon scattering and randomly sampled four-phonon processes, after a fit of force constants to given forces (8 atoms, 1,210 three-phonon q-points): 2.8 min on 16 vCPUs (AMD EPYC).", "Together these used 24 vCPU-hours."]}}